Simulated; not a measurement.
{"formula": "LaMo6S8", "space_group": "R-3", "property": "Bader charges", "method": {"name": "r²SCAN, with Bader's analysis of the density", "program": "our DFT code", "known_error": "In our tests on over 100 crystals, our DFT code's and VASP's mean charges of an element differed by 0.01 e in the median, and by about 0.3 e at most, in perchlorates, where our DFT code's match a calculation with all the electrons."}, "notes": ["Sites are numbered by element in the order of the structure's list, and are given only where an element's atoms differ by 0.05 e or more.", "A Bader charge is not an oxidation state: in a salt it's usually smaller, and in an alloy it also counts how the atoms share the space.", "Our own script averages the atoms' charges, and gives any maximum of the density on a bond between two like atoms of a non-metal or metalloid to those atoms.", "Electrons between the atoms, as in an electride, count as an atom's unless the density has a maximum there."], "values": {"mean_charges_e": {"La": 1.97, "Mo": 0.99, "S": -0.99}, "charges_of_unlike_sites_e": {"S1": -0.93, "S2": -1.01}, "mean_basin_volumes_Å3": {"La": 21.3, "Mo": 13.3, "S": 22.6}}, "structure": {"cell": {"a": 9.2, "c": 11.548}, "sites": [["La", "3a", 0, 0, 0], ["Mo", "18f", 0.0153, 0.1734, 0.4045], ["S", "6c", 0, 0, 0.2446], ["S", "18f", 0.0038, 0.3761, 0.2508]], "relaxed_in": "r²SCAN", "starting_structure": "a calculated one from the Materials Project"}, "ground_state": {"method": "r²SCAN", "program": "our DFT code", "energy_above_hull_meV_per_atom": 0, "magnetic_order": "none"}, "notes_on_the_results": {"notes": ["The remaining notes are on the crystal's structure and ground state.", "The ground state's Fermi level lies about 0.2 eV below a gap of about 1.1 eV, with 1 hole between them for every 15 atoms."]}, "run_times": {"this_property": ["Our DFT code, r²SCAN single point with Bader charges (15 atoms, 432 k-points): 21 s on 16 vCPUs (AMD EPYC)."]}}